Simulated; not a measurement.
{"formula": "MnFeAl2", "space_group": "I4/mmm", "property": "Bader charges", "method": {"name": "r²SCAN, with Bader's analysis of the density", "program": "our DFT code", "known_error": "In our tests on over 100 crystals, our DFT code's and VASP's mean charges of an element differed by 0.01 e in the median, and by about 0.3 e at most, in perchlorates, where our DFT code's match a calculation with all the electrons."}, "notes": ["A Bader charge is not an oxidation state: in a salt it's usually smaller, and in an alloy it also counts how the atoms share the space.", "Our own script averages the atoms' charges, and gives any maximum of the density on a bond between two like atoms of a non-metal or metalloid to those atoms.", "Electrons between the atoms, as in an electride, count as an atom's unless the density has a maximum there.", "The remaining notes are on the crystal's structure and ground state.", "r²SCAN can give a metal moments that are too large, or that the real one lacks, and can choose the wrong order."], "caution": "The crystal's structure or ground state is in some doubt; see the notes after the results.", "values": {"mean_charges_e": {"Mn": -0.35, "Fe": -0.98, "Al": 0.66}, "mean_basin_volumes_Å3": {"Mn": 14.7, "Fe": 16.6, "Al": 11.1}}, "structure": {"cell": {"a": 3.808, "c": 7.378}, "sites": [["Mn", "2a", 0, 0, 0], ["Fe", "2b", 0, 0, 0.5], ["Al", "4d", 0, 0.5, 0.25]], "relaxed_in": "r²SCAN", "starting_structure": "a calculated one from the Alexandria database"}, "ground_state": {"method": "r²SCAN", "program": "our DFT code", "energy_above_hull_meV_per_atom": 0, "magnetic_order": "antiferromagnetic"}, "notes_on_the_results": {"notes": ["The remaining notes are on the crystal's structure and ground state.", "The crystal's relaxation began in space group Fm-3m with 4 atoms in the primitive cell, and didn't keep that symmetry.", "Against the structure on which the magnetic orders were first compared, the lowest one's relaxation strains the crystal by up to 18.7%."]}, "run_times": {"this_property": ["Our DFT code, r²SCAN single point with Bader charges (8 atoms, 810 k-points, spin-polarised): 54 s on 4 vCPUs (AMD EPYC)."]}}